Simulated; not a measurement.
{"formula": "ZrIr", "space_group": "Pm-3m", "property": "relaxed structure and ground state", "method": {"name": "AM05", "program": "VASP 6.6.1", "in_general": "The crystal is relaxed with density functional theory in VASP, a plane-wave PAW code, using AM05, a GGA functional, with spin. DFT starts from a learned potential's guess (PET-MAD or PET-OMat) where that lies near the starting structure, and from the starting structure too where the guess goes far. A few collinear magnetic orders are tried wherever a moment survives, and the relaxation keeps the starting symmetry unless such an order lowers it. All this is at 0 K, for perfectly ordered crystals, without zero-point energy, spin–orbit coupling, a Hubbard U or long-range dispersion forces. VASP gives the energies, forces and stresses, and our own optimiser moves the atoms and the cell, with the stress corrected for the finite cutoff."}, "structure": {"cell": {"a": 3.263}, "sites": [["Zr", "1a", 0, 0, 0], ["Ir", "1b", 0.5, 0.5, 0.5]], "relaxed_in": "AM05", "starting_structure": "a calculated one from the Materials Project", "before_relaxation": {"space_group": "Pm-3m", "cell": {"a": 3.317}, "sites": [["Zr", "1a", 0, 0, 0], ["Ir", "1b", 0.5, 0.5, 0.5]]}}, "values": {"volume_Å3_per_atom": 17.38, "density_g_per_cm3": 13.54, "band_gap_eV": 0.0, "magnetic_order": "none"}, "notes_on_the_results": {"notes": ["Relaxed ZrIr: space group Pm-3m, 2 atoms in the primitive cell, 17.38 Å³ per atom, 13.54 g/cm³", "Neighbours: Zr has 8 Ir at 2.83 Å and 6 Zr at 3.26 Å. Ir has 8 Zr at 2.83 Å and 6 Ir at 3.26 Å.", "Elemental Zr couldn't be calculated in AM05, so there is no formation energy.", "Magnetism: no moments. No lower state came from starting with parallel or opposed spins.", "Band gap (AM05): none, so it is a metal. The density of states at the Fermi level, averaged over about 0.1 eV, is 0.88 per eV per atom."]}, "run_times": {"this_calculation": ["The learned potential PET-MAD, first guess at the structure, which DFT may not use (2 atoms): 11 s on 4 vCPUs (Intel Xeon).", "VASP, AM05 single point, 6 runs (light settings): from 11 s (2 atoms, 1,024 k-points) to 31 s (4 atoms, 512 k-points, spin-polarised) on 16 vCPUs, summing to 1.9 min.", "The learned potential PET-OMat, finite-difference Hessian to precondition DFT's relaxation, 2 runs (2 atoms): 10 s each on 4 vCPUs (AMD EPYC).", "VASP, AM05 relaxation, 2 runs (2 atoms, 3 steps): 29 s (1,372 k-points) and 86 s (3,456 k-points) on 16 vCPUs (Intel Xeon).", "VASP, AM05 single point, with its SCF unconverged, 2 runs (4 atoms, 512 k-points, spin-polarised, light settings): 10 to 13 min each on 16 vCPUs.", "VASP, check of an input that wasn't run, unfinished, 2 runs: 1 to 2 s each on 16 vCPUs (Intel Xeon).", "VASP, AM05 relaxation, with its SCF unconverged (2 atoms, 3,456 k-points): 36 s on 16 vCPUs (AMD EPYC).", "VASP, AM05 single point with band energies (2 atoms, 1,372 k-points, bands at 140 k-points): 16 s on 16 vCPUs (AMD EPYC).", "Together these used 7.6 vCPU-hours."]}}